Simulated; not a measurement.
{"formula": "Os", "space_group": "P6_3/mmc", "property": "sound speeds, the Debye temperature, and rough estimates of the thermal conductivity", "method": {"name": "Christoffel's equation for sound, starting from the crystal as relaxed in r²SCAN+rVV10", "program": "dft", "run_in": "r²SCAN+rVV10", "by_quantity": ["Debye temperature, longitudinal speed of sound, transverse speed of sound: r²SCAN+rVV10, from the elastic constants"], "in_general": "The elastic constants, from strained cells in the ground state's own method, give the speeds and the Debye temperature. Cahill's model gives the conductivity of a glass, and Slack's formula a rough one for the crystal, with no scattering calculated and the anharmonicity guessed from Poisson's ratio. In our test on 51 measured crystals, with r²SCAN's elastic constants, Slack's was typically off by a factor of 2.6, either way. The ground state's own program gives the stresses. Our own scripts fit the elastic constants to them, and apply the published formulas."}, "structure": {"cell": {"a": 2.731, "c": 4.308}, "sites": [["Os", "2c", "1/3", "2/3", 0.25]], "relaxed_in": "r²SCAN+rVV10", "starting_structure": "a measured one from the Crystallography Open Database"}, "values": {"longitudinal_sound_speed_of_a_polycrystal_in_km/s": 6.03, "shear_sound_speed_of_a_polycrystal_in_km/s": 3.56, "Debye_mean_of_the_sound_speeds_in_km/s": 3.95, "highest_sound_speed_in_any_direction_in_km/s": 6.34, "lowest_sound_speed_in_any_direction_in_km/s": 3.52, "acoustic_impedance_of_a_polycrystal_in_MRayl": 137.0, "Debye_temperature_from_the_elastic_constants_in_K": 488, "least_lattice_thermal_conductivity_at_300_K_by_Cahill's_model_in_W/(m_K)": 1.08, "lattice_thermal_conductivity_at_300_K_by_Slack's_formula_in_W/(m_K)": null}, "notes_on_the_results": {"notes": ["Sound, from the elastic constants by the DFT code's r²SCAN+rVV10: in a polycrystal 6.03 km/s lengthwise and 3.56 in shear, from a bulk modulus of 442 GPa, a shear modulus of 288 GPa and a density of 22.70 g/cm³. Its acoustic impedance is 137.0 MRayl.", "The three waves' speeds in km/s are 5.97, 3.52 and 3.52 along a; 6.34, 3.52 and 3.52 along c. Over all directions they range from 3.52 to 6.34.", "Debye temperature: 488 K, from a mean speed of 3.95 km/s, which is over the single crystal's directions and weights the slowest waves most.", "Cahill's model gives 1.08 W/(m K) at 300 K for the conductivity that its lattice would have as a glass, which is roughly the least that it could have.", "In r²SCAN+rVV10 it is a metal, whose electrons carry and scatter heat, so Slack's estimate is left out."]}, "run_times": {"this_calculation": ["r²SCAN+rVV10 relaxation in a fixed cell for the elastic constants, 4 runs (2 atoms, 17,100 k-points): from 4 s (1 step) to 59 s (3 steps) on 16 vCPUs, summing to 1.7 min."]}}